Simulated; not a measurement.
{"formula": "FePd9Cu2", "space_group": "P4/mmm", "property": "Bader charges", "method": {"name": "r²SCAN, with Bader's analysis of the density", "program": "our DFT code", "known_error": "In our tests on over 100 crystals, our DFT code's and VASP's mean charges of an element differed by 0.01 e in the median, and by about 0.3 e at most, in perchlorates, where our DFT code's match a calculation with all the electrons."}, "notes": ["Sites are numbered by element in the order of the structure's list, and are given only where an element's atoms differ by 0.05 e or more.", "A Bader charge is not an oxidation state: in a salt it's usually smaller, and in an alloy it also counts how the atoms share the space.", "Our own script averages the atoms' charges, and gives any maximum of the density on a bond between two like atoms of a non-metal or metalloid to those atoms.", "Electrons between the atoms, as in an electride, count as an atom's unless the density has a maximum there.", "The remaining notes are on the crystal's structure and ground state.", "r²SCAN puts the magnetic metals Cr, Fe and Co too low in energy beside many of their compounds, so one that has been made can seem unstable, most of all where that element is among its competing phases.", "r²SCAN can give a metal moments that are too large, or that the real one lacks, and can choose the wrong order."], "caution": "The crystal's structure or ground state is in some doubt; see the notes after the results.", "structure": {"cell": {"a": 3.859, "c": 11.472}, "sites": [["Fe", "1a", 0, 0, 0], ["Pd", "1c", 0.5, 0.5, 0], ["Pd", "2e", 0, 0.5, 0.5], ["Pd", "2h", 0.5, 0.5, 0.3328], ["Pd", "4i", 0, 0.5, 0.1656], ["Cu", "2g", 0, 0, 0.3345]], "relaxed_in": "r²SCAN", "starting_structure": "a calculated one from the Alexandria database"}, "values": {"mean_charges_e": {"Fe": 0.87, "Pd": -0.16, "Cu": 0.3}, "charges_of_unlike_sites_e": {"Pd1": -0.24, "Pd2": -0.11, "Pd3": -0.12, "Pd4": -0.19}, "mean_basin_volumes_Å3": {"Fe": 10.5, "Pd": 15.3, "Cu": 11.3}}, "ground_state": {"method": "r²SCAN", "program": "our DFT code", "energy_above_hull_meV_per_atom": 25, "magnetic_order": "antiferromagnetic", "kind_of_order_is_decided_in_this_method": false}, "notes_on_the_results": {"notes": ["The remaining notes are on the crystal's structure and ground state.", "The magnetic order is undecided, since the lowest states are too close to rank with confidence."]}, "run_times": {"this_property": ["Our DFT code, r²SCAN single point with Bader charges (24 atoms, 324 k-points, spin-polarised): 52 s on 16 vCPUs (AMD EPYC)."]}}